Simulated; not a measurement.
{"material": "amorphous Si₀.₅Ta₀.₅O₁.₉₃N₀.₂₁ on 4H-SiC", "family": "amorphous insulators on GaN and silicon carbide", "design": {"channel": "4H-SiC", "host": "Ta", "guest": "Si", "share": 0.5, "nitrogen": 0.1}, "what": "one cell of amorphous Si₀.₅Ta₀.₅O₁.₉₃N₀.₂₁", "formula": "Ta17N7O66Si17", "method": "Quenched from the melt with the learned potential PET-MAD, which also gave the vibrations, and relaxed with its cell in r²SCAN (our DFT code). The gap with vibrations is from one snapshot, so its difference from the gap at rest is noisy. A gap is at Γ. It passes over one filled level for every 20 anions, and up to as many empty ones that are spread over fewer than ten atoms. The optical permittivity is from r²SCAN in VASP.", "check_against_measurements": {"summary": "Barriers for holes were compared with 18 photoemission values from three groups, mostly of simple oxides on GaN. A change of insulator within one group's values was 0.63 eV off, against 1.03 eV for predicting no change, but among the metal oxides alone it was hardly better than predicting no change. Barriers for electrons failed the same check (1.6 eV off, no better than no change), and oxynitrides, the interface's own dipole and the other properties are unchecked.", "properties": {"barrier for holes": {"bar": "missed, with an error in a change of 0.63 eV, where 0.5 was allowed and predicting no change gives 1.03", "least_change_taken_as_resolved": "0.65 eV"}}, "failed": {"barrier for electrons": "an error in a change of 1.63 eV, against a bar of 0.50 and 1.60 for predicting no change"}}, "known_limit": "Against 12 measured cases on GaN and SiC, ten of this method's conduction edges were within about 0.8 eV, as often high as low. MgO's was about 3 eV too low, and that of an oxide of Al and Ti 1.5 eV too high. So a change in the barrier for electrons between insulators was no better than predicting none.", "caveats": ["By our own rule, a cell is partly crystallised if its cations' strongest Bragg peak is over half a perfect crystal's. Glassy ones have 0.15 to 0.4 of it, and some lie between.", "The hybrid's gaps of these glasses can miss those of real films by about 2 eV either way. Silica's is 9.9 eV against a measured 8.9 (Afanas'ev and Stesmans, 2000), and MgO's barriers on GaN are 2.3 eV for holes and 0.1 for electrons, against a measured 1.2 and 2.8 (Supardan and colleagues, 2019)."], "quench_ps": 13.8, "partly_crystallised": false, "density_g_cm3": 4.894, "optical_permittivity_zz": 3.235, "gap_ev": {"r2scan": 3.686, "hse06": 4.733, "dielectric_dependent_pbe0": 6.044, "dielectric_dependent_pbe0_with_vibrations": 5.975}, "cations": {"Si": {"anions_around": 4.0, "median_bond_angstrom": 1.628}, "Ta": {"anions_around": 5.471, "median_bond_angstrom": 1.941}}, "largest_force_left_ev_angstrom": 0.027, "structure_from_learned_potential": {"lattice_angstrom": [[11.735, 0.0, 0.0], [0.0, 11.735, 0.0], [0.0, 0.0, 11.735]], "sites_fractional": [["O", 0.3478, 0.7458, 0.8644], ["O", 0.2301, 0.8806, 0.543], ["O", 0.5267, 0.8708, 0.8731], ["O", 0.3449, 0.0525, 0.5751], ["N", 0.8663, 0.4486, 0.0302], ["O", 0.625, 0.2657, 0.838], ["Si", 0.1262, 0.38, 0.5444], ["Si", 0.4733, 0.7363, 0.5405], ["Ta", 0.3617, 0.1086, 0.2006], ["Si", 0.604, 0.5877, 0.0817], ["Si", 0.2603, 0.9632, 0.6526], ["Si", 0.5073, 0.4809, 0.2783], ["Ta", 0.6551, 0.4497, 0.8387], ["N", 0.2585, 0.4449, 0.5528], ["O", 0.8001, 0.3887, 0.8274], ["O", 0.8009, 0.099, 0.4776], ["Si", 0.95, 0.1224, 0.1943], ["O", 0.3223, 0.4382, 0.0165], ["O", 0.9865, 0.9414, 0.5354], ["Ta", 0.0645, 0.6511, 0.0834], ["O", 0.0461, 0.4477, 0.8532], ["O", 0.5055, 0.5761, 0.1791], ["O", 0.5114, 0.1507, 0.1414], ["Si", 0.8294, 0.3269, 0.1017], ["O", 0.2673, 0.851, 0.3023], ["O", 0.723, 0.5912, 0.1522], ["O", 0.833, 0.0413, 0.2178], ["O", 0.4699, 0.7653, 0.6758], ["N", 0.0557, 0.0497, 0.1217], ["O", 0.2789, 0.5498, 0.8053], ["Ta", 0.648, 0.1131, 0.8256], ["Si", 0.9424, 0.5747, 0.5792], ["O", 0.0023, 0.7021, 0.5613], ["Ta", 0.6586, 0.5202, 0.5244], ["O", 0.7394, 0.5871, 0.8673], ["N", 0.9155, 0.213, 0.0902], ["O", 0.1348, 0.9743, 0.7029], ["O", 0.6093, 0.5006, 0.3685], ["Si", 0.4621, 0.1197, 0.6152], ["O", 0.4145, 0.2418, 0.6491], ["O", 0.7938, 0.8298, 0.0941], ["N", 0.4777, 0.4628, 0.5597], ["O", 0.9416, 0.612, 0.1903], ["Ta", 0.6408, 0.861, 0.9886], ["O", 0.7591, 0.8556, 0.8786], ["O", 0.1069, 0.7977, 0.1329], ["O", 0.3834, 0.4849, 0.3448], ["O", 0.5919, 0.7137, 0.0236], ["Si", 0.3357, 0.4465, 0.8834], ["O", 0.648, 0.4955, 0.6841], ["O", 0.1734, 0.6617, 0.9615], ["Si", 0.4268, 0.8277, 0.7905], ["O", 0.5939, 0.6716, 0.5211], ["O", 0.5909, 0.4861, 0.9902], ["Ta", 0.3802, 0.3945, 0.6645], ["N", 0.9849, 0.1391, 0.3354], ["O", 0.6971, 0.2786, 0.0878], ["O", 0.3476, 0.9339, 0.7526], ["O", 0.3148, 0.2565, 0.1655], ["O", 0.121, 0.3061, 0.0064], ["O", 0.5526, 0.1325, 0.5126], ["Si", 0.2315, 0.6763, 0.8405], ["O", 0.2905, 0.9967, 0.116], ["O", 0.4535, 0.8537, 0.4691], ["O", 0.1204, 0.2951, 0.2426], ["O", 0.5251, 0.3577, 0.2206], ["O", 0.922, 0.5662, 0.7136], ["Ta", 0.7462, 0.9085, 0.2154], ["Ta", 0.1012, 0.3039, 0.8229], ["Ta", 0.0545, 0.8323, 0.6464], ["Ta", 0.1484, 0.9401, 0.2021], ["O", 0.1359, 0.2744, 0.4557], ["O", 0.0263, 0.4749, 0.5267], ["Si", 0.1212, 0.1965, 0.3422], ["Ta", 0.2008, 0.3692, 0.1204], ["O", 0.7013, 0.3419, 0.5109], ["Si", 0.5984, 0.25, 0.1781], ["O", 0.1452, 0.5212, 0.1426], ["Si", 0.8432, 0.5223, 0.1557], ["O", 0.9581, 0.2317, 0.8573], ["O", 0.5321, 0.0677, 0.7218], ["O", 0.9394, 0.9935, 0.915], ["Si", 0.3651, 0.5162, 0.4786], ["O", 0.663, 0.202, 0.295], ["O", 0.1505, 0.1421, 0.8833], ["Ta", 0.6846, 0.2005, 0.4504], ["O", 0.1525, 0.738, 0.7433], ["N", 0.2198, 0.0831, 0.3219], ["O", 0.7841, 0.0469, 0.7655], ["O", 0.6029, 0.9191, 0.1487], ["O", 0.103, 0.311, 0.6625], ["O", 0.4372, 0.0331, 0.3278], ["O", 0.2735, 0.3408, 0.8145], ["Ta", 0.919, 0.9908, 0.4049], ["O", 0.9288, 0.8578, 0.7389], ["O", 0.8286, 0.3995, 0.2268], ["O", 0.4596, 0.4397, 0.8129], ["Ta", 0.0177, 0.1253, 0.9666], ["Ta", 0.8929, 0.5245, 0.8734], ["Si", 0.8542, 0.9381, 0.8236], ["O", 0.8164, 0.562, 0.5171], ["O", 0.642, 0.0394, 0.9616], ["O", 0.3682, 0.6533, 0.4997], ["O", 0.0295, 0.9154, 0.3135], ["O", 0.9556, 0.649, 0.9641], ["O", 0.7957, 0.8793, 0.3678], ["Ta", 0.3278, 0.9433, 0.4082]]}, "structure_after_r2scan": {"lattice_angstrom": [[11.603, 0.054, 0.071], [0.054, 11.488, 0.071], [0.071, 0.071, 11.984]], "sites_fractional": [["O", 0.342, 0.7513, 0.8685], ["O", 0.2252, 0.8818, 0.5479], ["O", 0.5288, 0.872, 0.8653], ["O", 0.3397, 0.0602, 0.5721], ["N", 0.8698, 0.4559, 0.0303], ["O", 0.6267, 0.2626, 0.8284], ["Si", 0.1246, 0.3749, 0.5497], ["Si", 0.4696, 0.7383, 0.5469], ["Ta", 0.3664, 0.1065, 0.2041], ["Si", 0.5962, 0.5883, 0.0822], ["Si", 0.257, 0.97, 0.6517], ["Si", 0.5068, 0.4836, 0.2839], ["Ta", 0.653, 0.4512, 0.8398], ["N", 0.2554, 0.4449, 0.5547], ["O", 0.8007, 0.3882, 0.8391], ["O", 0.795, 0.0902, 0.4747], ["Si", 0.952, 0.1207, 0.1944], ["O", 0.3227, 0.4432, 0.0171], ["O", 0.9855, 0.9396, 0.5285], ["Ta", 0.0606, 0.6514, 0.0751], ["O", 0.0465, 0.4501, 0.8523], ["O", 0.4994, 0.5767, 0.1818], ["O", 0.5172, 0.1498, 0.1457], ["Si", 0.8331, 0.3298, 0.0998], ["O", 0.2681, 0.8479, 0.3112], ["O", 0.7163, 0.5946, 0.1507], ["O", 0.8363, 0.0343, 0.2166], ["O", 0.4604, 0.7556, 0.6811], ["N", 0.0611, 0.0468, 0.1251], ["O", 0.2872, 0.5482, 0.7989], ["Ta", 0.6452, 0.1077, 0.8177], ["Si", 0.9403, 0.5749, 0.5819], ["O", 0.0053, 0.7008, 0.5603], ["Ta", 0.6581, 0.5202, 0.5276], ["O", 0.7346, 0.5927, 0.8624], ["N", 0.9187, 0.2119, 0.0907], ["O", 0.1294, 0.9835, 0.6999], ["O", 0.6066, 0.5073, 0.3729], ["Si", 0.4591, 0.1266, 0.6107], ["O", 0.4084, 0.2455, 0.6583], ["O", 0.7963, 0.828, 0.0843], ["N", 0.4757, 0.4664, 0.5653], ["O", 0.9364, 0.623, 0.1844], ["Ta", 0.6406, 0.8624, 0.9846], ["O", 0.7608, 0.8535, 0.8763], ["O", 0.1158, 0.7956, 0.1242], ["O", 0.3819, 0.483, 0.3511], ["O", 0.5815, 0.7155, 0.0224], ["Si", 0.3396, 0.4445, 0.8868], ["O", 0.6529, 0.488, 0.6841], ["O", 0.1688, 0.6501, 0.9524], ["Si", 0.4243, 0.829, 0.7905], ["O", 0.5933, 0.6753, 0.5269], ["O", 0.5887, 0.4865, 0.9913], ["Ta", 0.3748, 0.4029, 0.6699], ["N", 0.9843, 0.1364, 0.3327], ["O", 0.6985, 0.2833, 0.0877], ["O", 0.3467, 0.9385, 0.7478], ["O", 0.3177, 0.2564, 0.163], ["O", 0.1222, 0.3056, 0.0078], ["O", 0.5405, 0.149, 0.5028], ["Si", 0.2312, 0.675, 0.8363], ["O", 0.2984, 0.9909, 0.1236], ["O", 0.4522, 0.8623, 0.4832], ["O", 0.1225, 0.2981, 0.246], ["O", 0.5272, 0.3579, 0.2283], ["O", 0.9185, 0.5679, 0.714], ["Ta", 0.7489, 0.8987, 0.2095], ["Ta", 0.1019, 0.3019, 0.8272], ["Ta", 0.0585, 0.8334, 0.6402], ["Ta", 0.1537, 0.9303, 0.2039], ["O", 0.131, 0.2707, 0.4596], ["O", 0.0206, 0.4684, 0.5334], ["Si", 0.1198, 0.1976, 0.3447], ["Ta", 0.2007, 0.3689, 0.1196], ["O", 0.7057, 0.3436, 0.5067], ["Si", 0.6034, 0.2511, 0.181], ["O", 0.141, 0.5228, 0.141], ["Si", 0.8406, 0.5281, 0.1528], ["O", 0.9603, 0.228, 0.8647], ["O", 0.5379, 0.0649, 0.7051], ["O", 0.9446, 0.9854, 0.9171], ["Si", 0.3624, 0.5173, 0.4811], ["O", 0.6719, 0.2021, 0.2931], ["O", 0.1562, 0.1366, 0.8885], ["Ta", 0.684, 0.2013, 0.4464], ["O", 0.1555, 0.7372, 0.7387], ["N", 0.2253, 0.0861, 0.3262], ["O", 0.7901, 0.0489, 0.7675], ["O", 0.6058, 0.9179, 0.1441], ["O", 0.1089, 0.3058, 0.6688], ["O", 0.4419, 0.0242, 0.3262], ["O", 0.2751, 0.3373, 0.8246], ["Ta", 0.9152, 0.9844, 0.4001], ["O", 0.9323, 0.8587, 0.7351], ["O", 0.8307, 0.4025, 0.2224], ["O", 0.464, 0.4368, 0.8166], ["Ta", 0.0233, 0.117, 0.9713], ["Ta", 0.8909, 0.5301, 0.8724], ["Si", 0.8597, 0.9362, 0.8237], ["O", 0.8155, 0.5676, 0.5191], ["O", 0.6358, 0.0395, 0.9566], ["O", 0.3654, 0.6572, 0.4991], ["O", 0.0335, 0.9083, 0.3112], ["O", 0.95, 0.658, 0.9586], ["O", 0.7991, 0.868, 0.3599], ["Ta", 0.326, 0.9473, 0.4115]]}, "run_times": ["r²SCAN and HSE06 on the channel's crystal in our DFT code (8 atoms): 8 s on 16 vCPUs (Intel Xeon).", "melt, quench and vibrations of the glass with PET-MAD, 6 runs (107 atoms): 2,102 to 2,209 s each on 4 vCPUs (AMD EPYC).", "r²SCAN relaxation of the glass in our DFT code, 6 runs (107 atoms): 176 to 230 s each on 16 vCPUs (AMD EPYC, Intel Xeon).", "levels of the glass in our DFT code, once with HSE06 and twice with dielectric-dependent PBE0, 6 runs (107 atoms): 232 to 495 s each on 16 vCPUs (AMD EPYC, Intel Xeon).", "melt and quench of the insulator on the channel with PET-MAD, 10 runs (280 atoms): 1,139 to 3,876 s each on 16 vCPUs (AMD EPYC).", "r²SCAN relaxation of the stack in our DFT code, 10 runs (376 atoms): 168 to 391 s each on 16 vCPUs (AMD EPYC)."]}